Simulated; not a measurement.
{"formula": "Fe2MnGa", "space_group": "I4/mmm", "property": "surface energy and work function", "of": {"face": "(1 0 1)", "terminations": ["half a plane of Mn, with Fe at 0.82 Å beneath it as cut", "half a plane of Mn, with Fe at 0.82 Å beneath it as cut"]}, "method": {"name": "r²SCAN on a slab", "program": "dft", "known_error": "In our r²SCAN tests on four faces of Fe and Ni, work functions were 0.25 to 1.0 eV too low, and Fe's mean surface energy matched measurement; other magnets' are untested."}, "notes": ["The slab was started in the crystal's magnetic order, and no other was tried at the face.", "The surface stress is rough: in our test on one face of a metal, it went from 0.8 to 1.9 N/m with the mesh and the thickness.", "The moments are sizes, for each element's outermost atoms, however deep those lie. Each is within a sphere whose radius is about 0.4 of its atom's shortest bond, so a change in that bond at the face changes the value by that alone.", "The cut leaves half of one plane on each side, and a face that ends in a whole plane can have very different values.", "The cut breaks 25.8 Fe–Mn (2.65 to 2.66 Å), 12.9 Fe–Fe (2.57 Å), 12.9 Fe–Ga (2.64 to 2.66 Å) and 12.9 Mn–Ga (2.57 Å) bonds per nm², for the two new faces together.", "The slab's two sides end in the same planes, but their atoms may lie differently, so its energy and stress are their means, and any pair of numbers has one for each.", "The slab is bare and stoichiometric. A learned potential (PET-OMat) chose its cut and starting positions, from which r²SCAN relaxed it. A reconstruction may have been missed, and no other thickness was tried.", "The remaining notes are on the crystal's structure and ground state.", "r²SCAN puts the magnetic metals Cr, Fe and Co too low in energy beside many of their compounds, so one that has been made can seem unstable, most of all where that element is among its competing phases.", "r²SCAN can give a metal moments that are too large, or that the real one lacks, and can choose the wrong order."], "caution": "The crystal's structure or ground state is in some doubt; see the notes after the results.", "structure": {"cell": {"a": 3.628, "c": 7.751}, "sites": [["Fe", "4d", 0, 0.5, 0.25], ["Mn", "2a", 0, 0, 0], ["Ga", "2b", 0, 0, 0.5]], "relaxed_in": "r²SCAN", "starting_structure": "a calculated one from the Materials Project", "slab": {"atoms": 64, "thickness_A": 13.1, "surface_cell": {"a": 3.63, "b": 17.12, "gamma": 90.0}}}, "values": {"mean_surface_energy_J_per_m2": 1.98, "work_function_eV": [3.75, 3.7], "mean_tensile_surface_stress_averaged_over_directions_N_per_m": 1.9, "outer_atoms_move_out_from_slab_middle_A": [{"Mn": 0.1}, {"Mn": 0.06}], "moment_within_spheres_of_topmost_atoms_μB": [{"Mn": 4.21, "Fe": {"least": 2.47, "greatest": 2.87}}, {"Mn": 4.01, "Fe": {"least": 2.51, "greatest": 2.9}}], "their_moment_within_spheres_in_the_crystal_μB": [{"Mn": 3.5, "Fe": 2.62}, {"Mn": 3.5, "Fe": 2.62}]}, "ground_state": {"method": "r²SCAN", "program": "dft", "energy_above_hull_meV_per_atom": 88, "magnetic_order": "antiferromagnetic", "kind_of_order_is_decided_in_this_method": false}, "notes_on_the_results": {"notes": ["Another cut of this face gives 2.01 J/m², as the mean of its two sides.", "The remaining notes are on the crystal's structure and ground state.", "The crystal's relaxation began in space group Fm-3m with 4 atoms in the primitive cell, and didn't keep that symmetry.", "The magnetic order is undecided, since a start with parallel spins from this structure ends lower.", "Relaxed from the crystal's structure, a start with parallel spins ends as low or lower, so the magnetic order is in doubt."]}, "run_times": {"this_property": ["The learned potential PET-OMat, first guess at the structure, which DFT may not use (8 atoms): 8 s on 4 vCPUs (AMD EPYC).", "The learned potential PET-OMat, screening and relaxations of candidate slabs, 3 runs (at most 96 atoms): from 38 s (1 face) to 3.4 min (13 faces) on 16 vCPUs (AMD EPYC), summing to 4.8 min.", "r²SCAN relaxation in a fixed cell, 5 runs (spin-polarised, cell with vacuum): from 48 s (16 atoms, 100 k-points, 5 steps) to 18 min (64 atoms, 30 k-points, 6 steps) on 16 vCPUs (Intel Xeon), summing to 31 min.", "r²SCAN single point, 9 runs (spin-polarised): from 18 s (8 atoms, 2,025 k-points) to 11 min (64 atoms, 60 k-points, cell with vacuum) on 16 vCPUs (Intel Xeon), summing to 25 min.", "Together these used 16 vCPU-hours.", "These runs were for 5 cuts of its faces together."]}}